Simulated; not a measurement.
{"material": "amorphous Ca₀.₇Sc₀.₃O₁.₁₅ on 4H-SiC", "family": "amorphous insulators on GaN and silicon carbide", "design": {"channel": "4H-SiC", "host": "Ca", "guest": "Sc", "share": 0.3, "nitrogen": 0}, "what": "one periodic stack of amorphous Ca₀.₇Sc₀.₃O₁.₁₅ and 4H-SiC(0001), with two interfaces", "formula": "Ca33Sc14C120H24O66Si120", "method": "Quenched from the melt with the learned potential PET-MAD, and partly relaxed in r²SCAN with the channel's inner planes held. The barriers use this stack's line-up, HSE06 edges for the channel, and dielectric-dependent PBE0 edges for the vibrating glass. The channel is two mirrored halves, whose backs are capped with hydrogen and face each other across a gap.", "check_against_measurements": {"summary": "Barriers for holes were compared with 18 photoemission values from three groups, mostly of simple oxides on GaN. A change of insulator within one group's values was 0.63 eV off, against 1.03 eV for predicting no change, but among the metal oxides alone it was hardly better than predicting no change. Barriers for electrons failed the same check (1.6 eV off, no better than no change), and oxynitrides, the interface's own dipole and the other properties are unchecked.", "properties": {"barrier for holes": {"bar": "missed, with an error in a change of 0.63 eV, where 0.5 was allowed and predicting no change gives 1.03", "least_change_taken_as_resolved": "0.65 eV"}}, "failed": {"barrier for electrons": "an error in a change of 1.63 eV, against a bar of 0.50 and 1.60 for predicting no change"}}, "known_limit": "Against 12 measured cases on GaN and SiC, ten of this method's conduction edges were within about 0.8 eV, as often high as low. MgO's was about 3 eV too low, and that of an oxide of Al and Ti 1.5 eV too high. So a change in the barrier for electrons between insulators was no better than predicting none.", "caveats": ["By our own rule, a cell is partly crystallised if its cations' strongest Bragg peak is over half a perfect crystal's. Glassy ones have 0.15 to 0.4 of it, and some lie between.", "The hybrid's gaps of these glasses can miss those of real films by about 2 eV either way. Silica's is 9.9 eV against a measured 8.9 (Afanas'ev and Stesmans, 2000), and MgO's barriers on GaN are 2.3 eV for holes and 0.1 for electrons, against a measured 1.2 and 2.8 (Supardan and colleagues, 2019)."], "quench_ps": 13.8, "partly_crystallised": false, "strongest_bragg_peak_of_the_cations": 0.311, "barriers_ev": {"electrons": -0.934, "holes": 3.057}, "r2scan_gap_at_one_k_point_ev": 1.312, "largest_force_left_ev_angstrom": 0.122, "structure_from_learned_potential": {"lattice_angstrom": [[9.228, 5.328, 0.0], [-9.228, 5.328, 0.0], [0.0, 0.0, 50.513]], "sites_fractional": [["Si", 0.9939, 0.4957, 0.5436], ["Si", 0.1677, 0.8328, 0.5424], ["Si", 0.0014, 0.9986, 0.5427], ["Si", 0.1699, 0.336, 0.5421], ["Si", 0.3325, 0.6676, 0.543], ["Si", 0.329, 0.1643, 0.5429], ["Si", 0.5037, 0.4999, 0.5427], ["Si", 0.6631, 0.8317, 0.5431], ["Si", 0.5012, 0.005, 0.5428], ["Si", 0.6659, 0.3315, 0.542], ["Si", 0.8357, 0.6727, 0.5431], ["Si", 0.8389, 0.1642, 0.5433], ["C", 0.1637, 0.6634, 0.5307], ["C", 0.3335, 0.0007, 0.53], ["C", 0.1657, 0.1668, 0.5301], ["C", 0.3365, 0.5024, 0.5304], ["C", 0.4983, 0.8356, 0.5306], ["C", 0.4978, 0.33, 0.5302], ["C", 0.6672, 0.6678, 0.53], ["C", 0.8335, 0.9969, 0.5305], ["C", 0.6714, 0.1668, 0.5305], ["C", 0.8314, 0.5014, 0.5305], ["C", 0.0028, 0.8348, 0.5298], ["C", 0.001, 0.3333, 0.5303], ["Si", 0.1659, 0.6658, 0.4931], ["Si", 0.3334, 0.0002, 0.4927], ["Si", 0.1664, 0.1665, 0.4927], ["Si", 0.334, 0.5007, 0.4929], ["Si", 0.4996, 0.8338, 0.493], ["Si", 0.4993, 0.3326, 0.4928], ["Si", 0.6668, 0.6669, 0.4929], ["Si", 0.8333, 0.9993, 0.493], ["Si", 0.6677, 0.1665, 0.4929], ["Si", 0.833, 0.5005, 0.493], ["Si", 0.0003, 0.8336, 0.4927], ["Si", 1.0, 0.3334, 0.4929], ["C", 0.1667, 0.5, 0.4803], ["C", 0.3333, 0.8333, 0.4803], ["C", 0.1667, 1.0, 0.4803], ["C", 0.3333, 0.3333, 0.4803], ["C", 0.5, 0.6667, 0.4803], ["C", 0.5, 0.1667, 0.4803], ["C", 0.6667, 0.5, 0.4803], ["C", 0.8333, 0.8333, 0.4803], ["C", 0.6667, 1.0, 0.4803], ["C", 0.8333, 0.3333, 0.4803], ["C", 0.0, 0.6667, 0.4803], ["C", 0.0, 0.1667, 0.4803], ["Si", 0.1667, 0.5, 0.4428], ["Si", 0.3333, 0.8333, 0.4428], ["Si", 0.1667, 1.0, 0.4428], ["Si", 0.3333, 0.3333, 0.4428], ["Si", 0.5, 0.6667, 0.4428], ["Si", 0.5, 0.1667, 0.4428], ["Si", 0.6667, 0.5, 0.4428], ["Si", 0.8333, 0.8333, 0.4428], ["Si", 0.6667, 1.0, 0.4428], ["Si", 0.8333, 0.3333, 0.4428], ["Si", 0.0, 0.6667, 0.4428], ["Si", 0.0, 0.1667, 0.4428], ["C", 0.1667, 0.6667, 0.4303], ["C", 0.3333, 0.0, 0.4303], ["C", 0.1667, 0.1667, 0.4303], ["C", 0.3333, 0.5, 0.4303], ["C", 0.5, 0.8333, 0.4303], ["C", 0.5, 0.3333, 0.4303], ["C", 0.6667, 0.6667, 0.4303], ["C", 0.8333, 0.0, 0.4303], ["C", 0.6667, 0.1667, 0.4303], ["C", 0.8333, 0.5, 0.4303], ["C", 0.0, 0.8333, 0.4303], ["C", 0.0, 0.3333, 0.4303], ["Si", 0.1667, 0.6667, 0.393], ["Si", 0.3333, 0.0, 0.393], ["Si", 0.1667, 0.1667, 0.393], ["Si", 0.3333, 0.5, 0.393], ["Si", 0.5, 0.8333, 0.393], ["Si", 0.5, 0.3333, 0.393], ["Si", 0.6667, 0.6667, 0.393], ["Si", 0.8333, 0.0, 0.393], ["Si", 0.6667, 0.1667, 0.393], ["Si", 0.8333, 0.5, 0.393], ["Si", 0.0, 0.8333, 0.393], ["Si", 0.0, 0.3333, 0.393], ["C", 1.0, 0.5, 0.3806], ["C", 0.1667, 0.8333, 0.3806], ["C", 0.0, 0.0, 0.3806], ["C", 0.1667, 0.3333, 0.3806], ["C", 0.3333, 0.6667, 0.3806], ["C", 0.3333, 0.1667, 0.3806], ["C", 0.5, 0.5, 0.3806], ["C", 0.6667, 0.8333, 0.3806], ["C", 0.5, 1.0, 0.3806], ["C", 0.6667, 0.3333, 0.3806], ["C", 0.8333, 0.6667, 0.3806], ["C", 0.8333, 0.1667, 0.3806], ["Si", 1.0, 0.5, 0.3431], ["Si", 0.1667, 0.8333, 0.3431], ["Si", 0.0, 0.0, 0.3431], ["Si", 0.1667, 0.3333, 0.3431], ["Si", 0.3333, 0.6667, 0.3431], ["Si", 0.3333, 0.1667, 0.3431], ["Si", 0.5, 0.5, 0.3431], ["Si", 0.6667, 0.8333, 0.3431], ["Si", 0.5, 1.0, 0.3431], ["Si", 0.6667, 0.3333, 0.3431], ["Si", 0.8333, 0.6667, 0.3431], ["Si", 0.8333, 0.1667, 0.3431], ["C", 0.1667, 0.6667, 0.3306], ["C", 0.3333, 0.0, 0.3306], ["C", 0.1667, 0.1667, 0.3306], ["C", 0.3333, 0.5, 0.3306], ["C", 0.5, 0.8333, 0.3306], ["C", 0.5, 0.3333, 0.3306], ["C", 0.6667, 0.6667, 0.3306], ["C", 0.8333, 0.0, 0.3306], ["C", 0.6667, 0.1667, 0.3306], ["C", 0.8333, 0.5, 0.3306], ["C", 0.0, 0.8333, 0.3306], ["C", 0.0, 0.3333, 0.3306], ["H", 0.1667, 0.6667, 0.3095], ["H", 0.3333, 0.0, 0.3095], ["H", 0.1667, 0.1667, 0.3095], ["H", 0.3333, 0.5, 0.3095], ["H", 0.5, 0.8333, 0.3095], ["H", 0.5, 0.3333, 0.3095], ["H", 0.6667, 0.6667, 0.3095], ["H", 0.8333, 0.0, 0.3095], ["H", 0.6667, 0.1667, 0.3095], ["H", 0.8333, 0.5, 0.3095], ["H", 0.0, 0.8333, 0.3095], ["H", 0.0, 0.3333, 0.3095], ["Si", 0.0017, 0.5051, 0.001], ["Si", 0.169, 0.8346, 0.9988], ["Si", 0.9959, 0.9993, 0.0004], ["Si", 0.1609, 0.3316, 0.9987], ["Si", 0.3341, 0.6657, 0.9986], ["Si", 0.335, 0.1703, 0.9995], ["Si", 0.4994, 0.498, 0.9994], ["Si", 0.6659, 0.834, 0.0008], ["Si", 0.5011, 0.0022, 0.9986], ["Si", 0.6721, 0.3378, 0.9987], ["Si", 0.8353, 0.6672, 0.9998], ["Si", 0.8294, 0.1661, 0.0001], ["C", 0.1703, 0.6702, 0.0122], ["C", 0.3334, 0.0012, 0.0115], ["C", 0.165, 0.1669, 0.0117], ["C", 0.3314, 0.4979, 0.0116], ["C", 0.4988, 0.8339, 0.0118], ["C", 0.5024, 0.3345, 0.0121], ["C", 0.6671, 0.6663, 0.0119], ["C", 0.8319, 0.0011, 0.0131], ["C", 0.6655, 0.1678, 0.0121], ["C", 0.8348, 0.5029, 0.0129], ["C", 0.0018, 0.8344, 0.0118], ["C", 0.9972, 0.3339, 0.0121], ["Si", 0.1678, 0.6678, 0.0496], ["Si", 0.3334, 0.0, 0.0493], ["Si", 0.1666, 0.167, 0.0494], ["Si", 0.3328, 0.4995, 0.0492], ["Si", 0.4994, 0.8335, 0.0494], ["Si", 0.5005, 0.3335, 0.0494], ["Si", 0.6666, 0.6662, 0.0496], ["Si", 0.833, 0.0004, 0.0501], ["Si", 0.6662, 0.1668, 0.0495], ["Si", 0.8331, 0.5003, 0.0499], ["Si", 0.0006, 0.8334, 0.0496], ["Si", 0.9995, 0.3333, 0.0496], ["C", 0.1667, 0.5, 0.0622], ["C", 0.3333, 0.8333, 0.0622], ["C", 0.1667, 1.0, 0.0622], ["C", 0.3333, 0.3333, 0.0622], ["C", 0.5, 0.6667, 0.0622], ["C", 0.5, 0.1667, 0.0622], ["C", 0.6667, 0.5, 0.0622], ["C", 0.8333, 0.8333, 0.0622], ["C", 0.6667, 1.0, 0.0622], ["C", 0.8333, 0.3333, 0.0622], ["C", 0.0, 0.6667, 0.0622], ["C", 0.0, 0.1667, 0.0622], ["Si", 0.1667, 0.5, 0.0997], ["Si", 0.3333, 0.8333, 0.0997], ["Si", 0.1667, 1.0, 0.0997], ["Si", 0.3333, 0.3333, 0.0997], ["Si", 0.5, 0.6667, 0.0997], ["Si", 0.5, 0.1667, 0.0997], ["Si", 0.6667, 0.5, 0.0997], ["Si", 0.8333, 0.8333, 0.0997], ["Si", 0.6667, 1.0, 0.0997], ["Si", 0.8333, 0.3333, 0.0997], ["Si", 0.0, 0.6667, 0.0997], ["Si", 0.0, 0.1667, 0.0997], ["C", 0.1667, 0.6667, 0.1122], ["C", 0.3333, 0.0, 0.1122], ["C", 0.1667, 0.1667, 0.1122], ["C", 0.3333, 0.5, 0.1122], ["C", 0.5, 0.8333, 0.1122], ["C", 0.5, 0.3333, 0.1122], ["C", 0.6667, 0.6667, 0.1122], ["C", 0.8333, 0.0, 0.1122], ["C", 0.6667, 0.1667, 0.1122], ["C", 0.8333, 0.5, 0.1122], ["C", 0.0, 0.8333, 0.1122], ["C", 0.0, 0.3333, 0.1122], ["Si", 0.1667, 0.6667, 0.1495], ["Si", 0.3333, 0.0, 0.1495], ["Si", 0.1667, 0.1667, 0.1495], ["Si", 0.3333, 0.5, 0.1495], ["Si", 0.5, 0.8333, 0.1495], ["Si", 0.5, 0.3333, 0.1495], ["Si", 0.6667, 0.6667, 0.1495], ["Si", 0.8333, 0.0, 0.1495], ["Si", 0.6667, 0.1667, 0.1495], ["Si", 0.8333, 0.5, 0.1495], ["Si", 0.0, 0.8333, 0.1495], ["Si", 0.0, 0.3333, 0.1495], ["C", 1.0, 0.5, 0.1619], ["C", 0.1667, 0.8333, 0.1619], ["C", 0.0, 0.0, 0.1619], ["C", 0.1667, 0.3333, 0.1619], ["C", 0.3333, 0.6667, 0.1619], ["C", 0.3333, 0.1667, 0.1619], ["C", 0.5, 0.5, 0.1619], ["C", 0.6667, 0.8333, 0.1619], ["C", 0.5, 1.0, 0.1619], ["C", 0.6667, 0.3333, 0.1619], ["C", 0.8333, 0.6667, 0.1619], ["C", 0.8333, 0.1667, 0.1619], ["Si", 1.0, 0.5, 0.1994], ["Si", 0.1667, 0.8333, 0.1994], ["Si", 0.0, 0.0, 0.1994], ["Si", 0.1667, 0.3333, 0.1994], ["Si", 0.3333, 0.6667, 0.1994], ["Si", 0.3333, 0.1667, 0.1994], ["Si", 0.5, 0.5, 0.1994], ["Si", 0.6667, 0.8333, 0.1994], ["Si", 0.5, 1.0, 0.1994], ["Si", 0.6667, 0.3333, 0.1994], ["Si", 0.8333, 0.6667, 0.1994], ["Si", 0.8333, 0.1667, 0.1994], ["C", 0.1667, 0.6667, 0.2119], ["C", 0.3333, 0.0, 0.2119], ["C", 0.1667, 0.1667, 0.2119], ["C", 0.3333, 0.5, 0.2119], ["C", 0.5, 0.8333, 0.2119], ["C", 0.5, 0.3333, 0.2119], ["C", 0.6667, 0.6667, 0.2119], ["C", 0.8333, 0.0, 0.2119], ["C", 0.6667, 0.1667, 0.2119], ["C", 0.8333, 0.5, 0.2119], ["C", 0.0, 0.8333, 0.2119], ["C", 0.0, 0.3333, 0.2119], ["H", 0.1667, 0.6667, 0.2331], ["H", 0.3333, 0.0, 0.2331], ["H", 0.1667, 0.1667, 0.2331], ["H", 0.3333, 0.5, 0.2331], ["H", 0.5, 0.8333, 0.2331], ["H", 0.5, 0.3333, 0.2331], ["H", 0.6667, 0.6667, 0.2331], ["H", 0.8333, 0.0, 0.2331], ["H", 0.6667, 0.1667, 0.2331], ["H", 0.8333, 0.5, 0.2331], ["H", 0.0, 0.8333, 0.2331], ["H", 0.0, 0.3333, 0.2331], ["Ca", 0.469, 0.0066, 0.7703], ["O", 0.8424, 0.6928, 0.575], ["Sc", 0.035, 0.1861, 0.5983], ["O", 0.1711, 0.8344, 0.5748], ["O", 0.7205, 0.8535, 0.9166], ["Ca", 0.263, 0.8274, 0.6559], ["Ca", 0.4525, 0.8695, 0.8637], ["O", 0.0064, 0.521, 0.9689], ["O", 0.2306, 0.3995, 0.7455], ["O", 0.115, 0.2397, 0.6836], ["O", 0.4996, 0.4981, 0.9669], ["O", 0.5742, 0.1233, 0.7322], ["Ca", 0.8905, 0.9155, 0.8898], ["O", 0.5245, 0.814, 0.7688], ["O", 0.3408, 0.0331, 0.6267], ["Sc", 0.2408, 0.2288, 0.7641], ["Ca", 0.0238, 0.3252, 0.718], ["O", 0.4627, 0.55, 0.6791], ["O", 0.0488, 0.0829, 0.7773], ["O", 0.7614, 0.9129, 0.8101], ["O", 0.9942, 0.1351, 0.9139], ["O", 0.1325, 0.8833, 0.6869], ["Sc", 0.8254, 0.9997, 0.946], ["Sc", 0.1145, 0.9186, 0.766], ["O", 0.0266, 0.8335, 0.9109], ["Ca", 0.8113, 0.8458, 0.6031], ["O", 0.0149, 0.3091, 0.6263], ["Sc", 0.6726, 0.0476, 0.7098], ["O", 0.9399, 0.8204, 0.739], ["O", 0.4674, 0.26, 0.6794], ["O", 0.0093, 0.0011, 0.5756], ["Ca", 0.3663, 0.8323, 0.9381], ["Ca", 0.9035, 0.7605, 0.6601], ["Ca", 0.5038, 0.8625, 0.6017], ["O", 0.5725, 0.4609, 0.7303], ["Ca", 0.9904, 0.995, 0.8186], ["O", 0.7748, 0.214, 0.6861], ["Ca", 0.6775, 0.3573, 0.7108], ["O", 0.4791, 0.6926, 0.8455], ["O", 0.0334, 0.0357, 0.6266], ["Ca", 0.9664, 0.3457, 0.9423], ["O", 0.503, 0.025, 0.5754], ["Ca", 0.2209, 0.4526, 0.6578], ["O", 0.345, 0.6885, 0.8973], ["O", 0.1441, 0.3278, 0.9664], ["Ca", 0.2963, 0.6495, 0.743], ["O", 0.8443, 0.6687, 0.9669], ["O", 0.6583, 0.321, 0.5744], ["Ca", 0.713, 0.6772, 0.7164], ["Ca", 0.8086, 0.945, 0.7656], ["Ca", 0.1069, 0.5949, 0.8798], ["O", 0.68, 0.6435, 0.6348], ["Ca", 0.6933, 0.5136, 0.5993], ["O", 0.4809, 0.931, 0.6846], ["Ca", 0.3229, 0.4759, 0.9427], ["O", 0.2302, 0.838, 0.7446], ["O", 0.5002, 0.006, 0.9662], ["O", 0.6741, 0.9972, 0.633], ["O", 0.9875, 0.5284, 0.9161], ["O", 0.9789, 0.9914, 0.9678], ["Ca", 0.5819, 0.1362, 0.6564], ["O", 0.3351, 0.6622, 0.9662], ["Ca", 0.0058, 0.0151, 0.7101], ["Sc", 0.9953, 0.6614, 0.9439], ["Ca", 0.3559, 0.505, 0.6002], ["O", 0.4716, 0.9359, 0.8184], ["Ca", 0.2355, 0.1447, 0.6563], ["O", 0.3246, 0.6752, 0.6333], ["Sc", 0.4794, 0.173, 0.5978], ["O", 0.8508, 0.0831, 0.73], ["O", 0.3163, 0.1516, 0.5758], ["O", 0.3368, 0.1751, 0.9672], ["Ca", 0.891, 0.1157, 0.6574], ["O", 0.1121, 0.5712, 0.7126], ["O", 0.653, 0.831, 0.5752], ["O", 0.2262, 0.8308, 0.8612], ["O", 0.7967, 0.8848, 0.6824], ["O", 0.3418, 0.3871, 0.9005], ["O", 0.6875, 0.346, 0.9669], ["Sc", 0.1937, 0.9469, 0.8866], ["Sc", 0.3712, 0.553, 0.8751], ["Sc", 0.043, 0.7155, 0.7146], ["O", 0.975, 0.4816, 0.5758], ["Ca", 0.5729, 0.7858, 0.6614], ["O", 0.3307, 0.6695, 0.5755], ["Ca", 0.5152, 0.1927, 0.9427], ["O", 0.1101, 0.062, 0.8653], ["O", 0.8491, 0.6037, 0.6954], ["Ca", 0.2698, 0.9502, 0.8208], ["Sc", 0.1463, 0.2467, 0.8865], ["O", 0.3487, 0.0203, 0.9126], ["O", 0.5126, 0.4961, 0.5748], ["O", 0.8602, 0.1619, 0.5758], ["O", 0.1781, 0.3371, 0.5747], ["Ca", 0.3515, 0.0269, 0.7122], ["Ca", 0.3641, 0.3659, 0.7109], ["O", 0.0665, 0.7751, 0.6274], ["Sc", 0.5514, 0.8089, 0.809], ["O", 0.0574, 0.8472, 0.8023], ["Ca", 0.1586, 0.0238, 0.943], ["O", 0.823, 0.1563, 0.9672], ["Sc", 0.5309, 0.447, 0.6548], ["O", 0.6254, 0.314, 0.6261], ["O", 0.1659, 0.8309, 0.9651], ["O", 0.3476, 0.3624, 0.6349], ["O", 0.1601, 0.4172, 0.8676], ["Ca", 0.1405, 0.6474, 0.6008], ["O", 0.2283, 0.1284, 0.7313], ["Ca", 0.6717, 0.6674, 0.9437], ["Ca", 0.821, 0.2992, 0.6036], ["Sc", 0.146, 0.9498, 0.6035], ["O", 0.314, 0.0913, 0.7829], ["O", 0.6733, 0.8387, 0.9684]]}, "structure_after_r2scan": {"lattice_angstrom": [[9.228, 5.328, 0.0], [-9.228, 5.328, 0.0], [0.0, 0.0, 50.513]], "sites_fractional": [["Si", 0.9944, 0.4954, 0.5434], ["Si", 0.168, 0.8324, 0.5422], ["Si", 0.0016, 0.998, 0.5424], ["Si", 0.1695, 0.3349, 0.542], ["Si", 0.333, 0.6668, 0.543], ["Si", 0.3294, 0.1638, 0.5428], ["Si", 0.504, 0.4993, 0.5426], ["Si", 0.6639, 0.8311, 0.5429], ["Si", 0.5012, 0.0041, 0.5426], ["Si", 0.6663, 0.3309, 0.5419], ["Si", 0.8362, 0.6718, 0.5429], ["Si", 0.8384, 0.1637, 0.5431], ["C", 0.1643, 0.6632, 0.5308], ["C", 0.3337, 0.0002, 0.5301], ["C", 0.1661, 0.1664, 0.5302], ["C", 0.3365, 0.5014, 0.5305], ["C", 0.4989, 0.835, 0.5307], ["C", 0.4982, 0.3297, 0.5303], ["C", 0.6675, 0.6672, 0.5301], ["C", 0.8337, 0.9966, 0.5305], ["C", 0.6713, 0.1663, 0.5305], ["C", 0.8317, 0.5008, 0.5306], ["C", 0.003, 0.8342, 0.5299], ["C", 0.0011, 0.3328, 0.5304], ["Si", 0.1659, 0.6657, 0.4931], ["Si", 0.3334, 0.0001, 0.4927], ["Si", 0.1666, 0.1664, 0.4927], ["Si", 0.334, 0.5004, 0.4929], ["Si", 0.4996, 0.8337, 0.493], ["Si", 0.4993, 0.3324, 0.4928], ["Si", 0.6668, 0.6667, 0.4929], ["Si", 0.8333, 0.9992, 0.4929], ["Si", 0.6678, 0.1664, 0.4929], ["Si", 0.833, 0.5003, 0.493], ["Si", 0.0003, 0.8334, 0.4926], ["Si", 0.0, 0.3332, 0.4929], ["C", 0.1667, 0.5, 0.4803], ["C", 0.3333, 0.8333, 0.4803], ["C", 0.1667, 1.0, 0.4803], ["C", 0.3333, 0.3333, 0.4803], ["C", 0.5, 0.6667, 0.4803], ["C", 0.5, 0.1667, 0.4803], ["C", 0.6667, 0.5, 0.4803], ["C", 0.8333, 0.8333, 0.4803], ["C", 0.6667, 1.0, 0.4803], ["C", 0.8333, 0.3333, 0.4803], ["C", 0.0, 0.6667, 0.4803], ["C", 0.0, 0.1667, 0.4803], ["Si", 0.1667, 0.5, 0.4428], ["Si", 0.3333, 0.8333, 0.4428], ["Si", 0.1667, 1.0, 0.4428], ["Si", 0.3333, 0.3333, 0.4428], ["Si", 0.5, 0.6667, 0.4428], ["Si", 0.5, 0.1667, 0.4428], ["Si", 0.6667, 0.5, 0.4428], ["Si", 0.8333, 0.8333, 0.4428], ["Si", 0.6667, 1.0, 0.4428], ["Si", 0.8333, 0.3333, 0.4428], ["Si", 0.0, 0.6667, 0.4428], ["Si", 0.0, 0.1667, 0.4428], ["C", 0.1667, 0.6667, 0.4303], ["C", 0.3333, 0.0, 0.4303], ["C", 0.1667, 0.1667, 0.4303], ["C", 0.3333, 0.5, 0.4303], ["C", 0.5, 0.8333, 0.4303], ["C", 0.5, 0.3333, 0.4303], ["C", 0.6667, 0.6667, 0.4303], ["C", 0.8333, 0.0, 0.4303], ["C", 0.6667, 0.1667, 0.4303], ["C", 0.8333, 0.5, 0.4303], ["C", 0.0, 0.8333, 0.4303], ["C", 0.0, 0.3333, 0.4303], ["Si", 0.1667, 0.6667, 0.393], ["Si", 0.3333, 0.0, 0.393], ["Si", 0.1667, 0.1667, 0.393], ["Si", 0.3333, 0.5, 0.393], ["Si", 0.5, 0.8333, 0.393], ["Si", 0.5, 0.3333, 0.393], ["Si", 0.6667, 0.6667, 0.393], ["Si", 0.8333, 0.0, 0.393], ["Si", 0.6667, 0.1667, 0.393], ["Si", 0.8333, 0.5, 0.393], ["Si", 0.0, 0.8333, 0.393], ["Si", 0.0, 0.3333, 0.393], ["C", 1.0, 0.5, 0.3806], ["C", 0.1667, 0.8333, 0.3806], ["C", 0.0, 0.0, 0.3806], ["C", 0.1667, 0.3333, 0.3806], ["C", 0.3333, 0.6667, 0.3806], ["C", 0.3333, 0.1667, 0.3806], ["C", 0.5, 0.5, 0.3806], ["C", 0.6667, 0.8333, 0.3806], ["C", 0.5, 1.0, 0.3806], ["C", 0.6667, 0.3333, 0.3806], ["C", 0.8333, 0.6667, 0.3806], ["C", 0.8333, 0.1667, 0.3806], ["Si", 1.0, 0.5, 0.3431], ["Si", 0.1667, 0.8333, 0.3431], ["Si", 0.0, 0.0, 0.3431], ["Si", 0.1667, 0.3333, 0.3431], ["Si", 0.3333, 0.6667, 0.3431], ["Si", 0.3333, 0.1667, 0.3431], ["Si", 0.5, 0.5, 0.3431], ["Si", 0.6667, 0.8333, 0.3431], ["Si", 0.5, 1.0, 0.3431], ["Si", 0.6667, 0.3333, 0.3431], ["Si", 0.8333, 0.6667, 0.3431], ["Si", 0.8333, 0.1667, 0.3431], ["C", 0.1667, 0.6667, 0.3306], ["C", 0.3333, 0.0, 0.3306], ["C", 0.1667, 0.1667, 0.3306], ["C", 0.3333, 0.5, 0.3306], ["C", 0.5, 0.8333, 0.3306], ["C", 0.5, 0.3333, 0.3306], ["C", 0.6667, 0.6667, 0.3306], ["C", 0.8333, 0.0, 0.3306], ["C", 0.6667, 0.1667, 0.3306], ["C", 0.8333, 0.5, 0.3306], ["C", 0.0, 0.8333, 0.3306], ["C", 0.0, 0.3333, 0.3306], ["H", 0.1667, 0.6667, 0.3095], ["H", 0.3333, 0.0, 0.3095], ["H", 0.1667, 0.1667, 0.3095], ["H", 0.3333, 0.5, 0.3095], ["H", 0.5, 0.8333, 0.3095], ["H", 0.5, 0.3333, 0.3095], ["H", 0.6667, 0.6667, 0.3095], ["H", 0.8333, 0.0, 0.3095], ["H", 0.6667, 0.1667, 0.3095], ["H", 0.8333, 0.5, 0.3095], ["H", 0.0, 0.8333, 0.3095], ["H", 0.0, 0.3333, 0.3095], ["Si", 0.0008, 0.5042, 0.0014], ["Si", 0.1682, 0.8335, 0.9992], ["Si", 0.9954, 0.9985, 0.0006], ["Si", 0.1601, 0.3307, 0.999], ["Si", 0.3332, 0.6647, 0.999], ["Si", 0.3341, 0.1694, 0.9997], ["Si", 0.4983, 0.4969, 0.9995], ["Si", 0.6649, 0.8333, 0.001], ["Si", 0.5003, 0.0016, 0.999], ["Si", 0.6716, 0.3369, 0.9989], ["Si", 0.8343, 0.6663, 0.0001], ["Si", 0.8284, 0.1651, 0.0003], ["C", 0.1695, 0.6692, 0.0124], ["C", 0.3327, 0.0006, 0.0116], ["C", 0.1644, 0.1662, 0.0117], ["C", 0.3308, 0.4971, 0.0116], ["C", 0.4982, 0.8333, 0.0119], ["C", 0.5018, 0.3337, 0.012], ["C", 0.6662, 0.6657, 0.0119], ["C", 0.8314, 0.0003, 0.013], ["C", 0.665, 0.1671, 0.0122], ["C", 0.8339, 0.5021, 0.013], ["C", 0.001, 0.8337, 0.0119], ["C", 0.9964, 0.3332, 0.0122], ["Si", 0.1677, 0.6676, 0.0497], ["Si", 0.3331, 0.9998, 0.0494], ["Si", 0.1664, 0.1667, 0.0495], ["Si", 0.3326, 0.4992, 0.0493], ["Si", 0.4993, 0.8333, 0.0495], ["Si", 0.5005, 0.3333, 0.0495], ["Si", 0.6664, 0.666, 0.0496], ["Si", 0.8329, 0.0003, 0.0501], ["Si", 0.6661, 0.1667, 0.0496], ["Si", 0.8329, 0.5001, 0.05], ["Si", 0.0005, 0.8333, 0.0497], ["Si", 0.9992, 0.3331, 0.0497], ["C", 0.1667, 0.5, 0.0622], ["C", 0.3333, 0.8333, 0.0622], ["C", 0.1667, 1.0, 0.0622], ["C", 0.3333, 0.3333, 0.0622], ["C", 0.5, 0.6667, 0.0622], ["C", 0.5, 0.1667, 0.0622], ["C", 0.6667, 0.5, 0.0622], ["C", 0.8333, 0.8333, 0.0622], ["C", 0.6667, 1.0, 0.0622], ["C", 0.8333, 0.3333, 0.0622], ["C", 0.0, 0.6667, 0.0622], ["C", 0.0, 0.1667, 0.0622], ["Si", 0.1667, 0.5, 0.0997], ["Si", 0.3333, 0.8333, 0.0997], ["Si", 0.1667, 1.0, 0.0997], ["Si", 0.3333, 0.3333, 0.0997], ["Si", 0.5, 0.6667, 0.0997], ["Si", 0.5, 0.1667, 0.0997], ["Si", 0.6667, 0.5, 0.0997], ["Si", 0.8333, 0.8333, 0.0997], ["Si", 0.6667, 1.0, 0.0997], ["Si", 0.8333, 0.3333, 0.0997], ["Si", 0.0, 0.6667, 0.0997], ["Si", 0.0, 0.1667, 0.0997], ["C", 0.1667, 0.6667, 0.1122], ["C", 0.3333, 0.0, 0.1122], ["C", 0.1667, 0.1667, 0.1122], ["C", 0.3333, 0.5, 0.1122], ["C", 0.5, 0.8333, 0.1122], ["C", 0.5, 0.3333, 0.1122], ["C", 0.6667, 0.6667, 0.1122], ["C", 0.8333, 0.0, 0.1122], ["C", 0.6667, 0.1667, 0.1122], ["C", 0.8333, 0.5, 0.1122], ["C", 0.0, 0.8333, 0.1122], ["C", 0.0, 0.3333, 0.1122], ["Si", 0.1667, 0.6667, 0.1495], ["Si", 0.3333, 0.0, 0.1495], ["Si", 0.1667, 0.1667, 0.1495], ["Si", 0.3333, 0.5, 0.1495], ["Si", 0.5, 0.8333, 0.1495], ["Si", 0.5, 0.3333, 0.1495], ["Si", 0.6667, 0.6667, 0.1495], ["Si", 0.8333, 0.0, 0.1495], ["Si", 0.6667, 0.1667, 0.1495], ["Si", 0.8333, 0.5, 0.1495], ["Si", 0.0, 0.8333, 0.1495], ["Si", 0.0, 0.3333, 0.1495], ["C", 1.0, 0.5, 0.1619], ["C", 0.1667, 0.8333, 0.1619], ["C", 0.0, 0.0, 0.1619], ["C", 0.1667, 0.3333, 0.1619], ["C", 0.3333, 0.6667, 0.1619], ["C", 0.3333, 0.1667, 0.1619], ["C", 0.5, 0.5, 0.1619], ["C", 0.6667, 0.8333, 0.1619], ["C", 0.5, 1.0, 0.1619], ["C", 0.6667, 0.3333, 0.1619], ["C", 0.8333, 0.6667, 0.1619], ["C", 0.8333, 0.1667, 0.1619], ["Si", 1.0, 0.5, 0.1994], ["Si", 0.1667, 0.8333, 0.1994], ["Si", 0.0, 0.0, 0.1994], ["Si", 0.1667, 0.3333, 0.1994], ["Si", 0.3333, 0.6667, 0.1994], ["Si", 0.3333, 0.1667, 0.1994], ["Si", 0.5, 0.5, 0.1994], ["Si", 0.6667, 0.8333, 0.1994], ["Si", 0.5, 1.0, 0.1994], ["Si", 0.6667, 0.3333, 0.1994], ["Si", 0.8333, 0.6667, 0.1994], ["Si", 0.8333, 0.1667, 0.1994], ["C", 0.1667, 0.6667, 0.2119], ["C", 0.3333, 0.0, 0.2119], ["C", 0.1667, 0.1667, 0.2119], ["C", 0.3333, 0.5, 0.2119], ["C", 0.5, 0.8333, 0.2119], ["C", 0.5, 0.3333, 0.2119], ["C", 0.6667, 0.6667, 0.2119], ["C", 0.8333, 0.0, 0.2119], ["C", 0.6667, 0.1667, 0.2119], ["C", 0.8333, 0.5, 0.2119], ["C", 0.0, 0.8333, 0.2119], ["C", 0.0, 0.3333, 0.2119], ["H", 0.1667, 0.6667, 0.2331], ["H", 0.3333, 0.0, 0.2331], ["H", 0.1667, 0.1667, 0.2331], ["H", 0.3333, 0.5, 0.2331], ["H", 0.5, 0.8333, 0.2331], ["H", 0.5, 0.3333, 0.2331], ["H", 0.6667, 0.6667, 0.2331], ["H", 0.8333, 0.0, 0.2331], ["H", 0.6667, 0.1667, 0.2331], ["H", 0.8333, 0.5, 0.2331], ["H", 0.0, 0.8333, 0.2331], ["H", 0.0, 0.3333, 0.2331], ["Ca", 0.4655, 0.9941, 0.7705], ["O", 0.8436, 0.6902, 0.5751], ["Sc", 0.0315, 0.1823, 0.5976], ["O", 0.172, 0.8343, 0.5747], ["O", 0.7185, 0.8526, 0.9164], ["Ca", 0.2647, 0.8252, 0.6552], ["Ca", 0.4529, 0.8654, 0.8663], ["O", 0.006, 0.5205, 0.9692], ["O", 0.2294, 0.3855, 0.7464], ["O", 0.1178, 0.2334, 0.6842], ["O", 0.4984, 0.4965, 0.967], ["O", 0.5734, 0.1084, 0.7325], ["Ca", 0.891, 0.9136, 0.8905], ["O", 0.5016, 0.7926, 0.7716], ["O", 0.3435, 0.0317, 0.6269], ["Sc", 0.241, 0.217, 0.7645], ["Ca", 0.0211, 0.3106, 0.7189], ["O", 0.4799, 0.5493, 0.6813], ["O", 0.049, 0.07, 0.7779], ["O", 0.7624, 0.9044, 0.8097], ["O", 0.9907, 0.1334, 0.9135], ["O", 0.1301, 0.8692, 0.6878], ["Sc", 0.824, 0.998, 0.9466], ["Sc", 0.1157, 0.9087, 0.7667], ["O", 0.0282, 0.8328, 0.9113], ["Ca", 0.8141, 0.8424, 0.6024], ["O", 0.0167, 0.3056, 0.6267], ["Sc", 0.6732, 0.0359, 0.7094], ["O", 0.9372, 0.8091, 0.7395], ["O", 0.4695, 0.2529, 0.6799], ["O", 0.0097, 0.0002, 0.5755], ["Ca", 0.3656, 0.8308, 0.9394], ["Ca", 0.9063, 0.7565, 0.6597], ["Ca", 0.5069, 0.8608, 0.601], ["O", 0.5728, 0.4475, 0.7309], ["Ca", 0.9898, 0.9846, 0.8192], ["O", 0.7758, 0.205, 0.6867], ["Ca", 0.6785, 0.3456, 0.7112], ["O", 0.4775, 0.6889, 0.8466], ["O", 0.035, 0.0339, 0.6269], ["Ca", 0.9643, 0.3448, 0.9432], ["O", 0.5027, 0.0229, 0.5755], ["Ca", 0.2175, 0.444, 0.6569], ["O", 0.3413, 0.6817, 0.8981], ["O", 0.1422, 0.3262, 0.9667], ["Ca", 0.2816, 0.6322, 0.7467], ["O", 0.843, 0.6683, 0.967], ["O", 0.6589, 0.3202, 0.5745], ["Ca", 0.6973, 0.6595, 0.7139], ["Ca", 0.815, 0.9296, 0.7655], ["Ca", 0.1059, 0.5911, 0.8804], ["O", 0.6836, 0.6404, 0.6353], ["Ca", 0.6918, 0.5118, 0.5989], ["O", 0.4819, 0.9247, 0.6844], ["Ca", 0.3206, 0.4735, 0.9434], ["O", 0.2308, 0.8299, 0.7458], ["O", 0.4988, 0.0055, 0.9665], ["O", 0.6742, 0.9911, 0.6335], ["O", 0.9856, 0.5269, 0.9162], ["O", 0.9785, 0.9907, 0.9679], ["Ca", 0.5841, 0.1314, 0.6561], ["O", 0.3334, 0.6598, 0.9665], ["Ca", 0.005, 0.0039, 0.71], ["Sc", 0.9935, 0.6593, 0.9448], ["Ca", 0.3536, 0.5005, 0.5998], ["O", 0.4771, 0.9361, 0.8207], ["Ca", 0.2403, 0.1444, 0.6555], ["O", 0.3262, 0.6699, 0.6338], ["Sc", 0.4819, 0.1715, 0.5973], ["O", 0.849, 0.0687, 0.7306], ["O", 0.318, 0.1511, 0.5761], ["O", 0.3354, 0.1728, 0.9673], ["Ca", 0.8927, 0.1101, 0.6569], ["O", 0.0916, 0.5519, 0.7178], ["O", 0.6558, 0.8303, 0.5752], ["O", 0.2265, 0.8253, 0.8619], ["O", 0.7963, 0.8808, 0.6826], ["O", 0.3391, 0.3824, 0.9008], ["O", 0.6875, 0.3447, 0.967], ["Sc", 0.1945, 0.944, 0.8869], ["Sc", 0.3679, 0.547, 0.8759], ["Sc", 0.0324, 0.7035, 0.7156], ["O", 0.9772, 0.4823, 0.5757], ["Ca", 0.5732, 0.7788, 0.6607], ["O", 0.3321, 0.6683, 0.5756], ["Ca", 0.5144, 0.1919, 0.9436], ["O", 0.111, 0.0583, 0.8656], ["O", 0.8439, 0.5945, 0.6947], ["Ca", 0.2721, 0.944, 0.8219], ["Sc", 0.1443, 0.243, 0.8865], ["O", 0.3526, 0.0191, 0.9121], ["O", 0.5125, 0.4953, 0.5749], ["O", 0.8583, 0.1611, 0.5759], ["O", 0.1758, 0.3343, 0.5748], ["Ca", 0.3503, 0.013, 0.7124], ["Ca", 0.3654, 0.3557, 0.7111], ["O", 0.0699, 0.775, 0.6275], ["Sc", 0.5506, 0.8048, 0.8108], ["O", 0.0596, 0.8372, 0.803], ["Ca", 0.1577, 0.0198, 0.9438], ["O", 0.822, 0.1549, 0.9673], ["Sc", 0.5387, 0.4436, 0.6552], ["O", 0.6267, 0.3133, 0.6267], ["O", 0.165, 0.829, 0.9654], ["O", 0.3538, 0.3648, 0.6359], ["O", 0.1577, 0.4139, 0.8678], ["Ca", 0.1428, 0.6485, 0.6001], ["O", 0.227, 0.1151, 0.7319], ["Ca", 0.6693, 0.6666, 0.9443], ["Ca", 0.8263, 0.3044, 0.603], ["Sc", 0.1486, 0.9502, 0.603], ["O", 0.3143, 0.0823, 0.7837], ["O", 0.6717, 0.8377, 0.9685]]}, "definitions": "The barrier for holes is the channel's valence edge less the insulator's, and that for electrons is the insulator's conduction edge less the channel's. By our own rule, the glass's valence edge passes over one filled level for every 20 anions, which in oxides usually puts it 0.2 to 0.7 eV under the highest, and with nitrogen can put it further. Its conduction edge passes over up to as many empty levels that are spread over fewer than ten atoms.", "run_times": ["r²SCAN and HSE06 on the channel's crystal (8 atoms): 8 s on 16 vCPUs (Intel Xeon).", "melt, quench and vibrations of the glass with PET-MAD, 6 runs (114 atoms): 2,068 to 5,602 s each on 4 vCPUs (AMD EPYC).", "r²SCAN relaxation of the glass in the DFT code, 6 runs (114 atoms): 132 to 602 s each on 16 vCPUs (AMD EPYC, Intel Xeon).", "levels of the glass in the DFT code, once with HSE06 and twice with dielectric-dependent PBE0, 6 runs (114 atoms): 355 to 1,069 s each on 16 vCPUs (AMD EPYC, Intel Xeon).", "melt and quench of the insulator on the channel with PET-MAD, 10 runs (281 atoms): 759 to 2,661 s each on 16 vCPUs (AMD EPYC, Intel Xeon).", "r²SCAN relaxation of the stack in the DFT code, 10 runs (377 atoms): 207 to 1,723 s each on 16 vCPUs (AMD EPYC, Intel Xeon)."]}